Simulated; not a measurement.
{"formula": "KNaNdTaO5", "space_group": "P4/nmm", "property": "band gap", "method": {"name": "HSE06, without phonons or spin–orbit coupling, but for the values that name the coupling", "program": "our DFT code"}, "notes": ["Real 4f levels can lie within the gap, and absorb light below it.", "The remaining notes are on the crystal's structure and ground state.", "Nd is calculated as trivalent, with its 4f electrons held in the core, so their moment and levels are left out. Its PAW file is pslibrary's, regenerated with an added f projector that was set by agreement with VASP.", "The ground state's values with spin–orbit coupling are our DFT code's without it, plus the changes that VASP finds in r²SCAN, since our DFT code can't add it with our PAW files that hold 4f electrons in the core."], "caution": "Some of these results are doubtful; see the notes after them.", "values": {"band_gap_eV": 4.97, "gap_type": "direct", "valence_top_at": "Z", "conduction_bottom_at": "Z", "least_direct_gap_eV": 4.97, "band_gap_with_spin_orbit_eV": 4.97, "least_direct_gap_with_spin_orbit_eV": 4.97}, "structure": {"origin_choice": 2, "cell": {"a": 5.742, "c": 8.246}, "sites": [["K", "2a", 0.75, 0.25, 0], ["Na", "2c", 0.25, 0.25, 0.2409], ["Nd", "2b", 0.75, 0.25, 0.5], ["Ta", "2c", 0.25, 0.25, 0.7431], ["O", "2c", 0.25, 0.25, 0.9664], ["O", "8j", 0.0201, 0.0201, 0.6726]], "relaxed_in": "r²SCAN", "starting_structure": "a calculated one from the Materials Project"}, "ground_state": {"method": "r²SCAN", "program": "our DFT code", "energy_above_hull_meV_per_atom": 0, "band_gap_eV": 3.94, "band_gap_with_spin_orbit_eV": 3.93, "magnetic_order_without_4f_moments": "none"}, "notes_on_the_results": {"notes": ["The valence bands are as high at Γ, to within 0.01 eV.", "Spin–orbit coupling doesn't change the gap in VASP's r²SCAN on this structure, and so is taken not to change HSE06's. That is only an estimate. The least direct gap with it is estimated in the same way. The coupling can't be added in our DFT code, since our PAW files with 4f electrons in the core are only scalar-relativistic."], "on_the_method": {"known_error": "In our tests on 35 oxides of early transition metals to which it gave over 4 eV, HSE06's gap was always wider than the measured one, mostly an edge of absorption, by 1.0 eV on average."}}, "run_times": {"this_property": ["Our DFT code, HSE06 single point (18 atoms, 32 k-points): 30 s on 16 vCPUs (AMD EPYC)."]}}